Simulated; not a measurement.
{"formula": "La3GaO", "space_group": "Pm-3m", "property": "Bader charges", "method": {"name": "r²SCAN+rVV10, with Bader's analysis of the density", "program": "our DFT code", "known_error": "In our tests on over 100 crystals, our DFT code's and VASP's mean charges of an element differed by 0.01 e in the median, and by about 0.3 e at most, in perchlorates, where our DFT code's match a calculation with all the electrons."}, "notes": ["A Bader charge is not an oxidation state: in a salt it's usually smaller, and in an alloy it also counts how the atoms share the space.", "Our own script averages the atoms' charges, and gives any maximum of the density on a bond between two like atoms of a non-metal or metalloid to those atoms.", "Electrons between the atoms, as in an electride, count as an atom's unless the density has a maximum there."], "structure": {"cell": {"a": 4.986}, "sites": [["La", "3c", 0, 0.5, 0.5], ["Ga", "1a", 0, 0, 0], ["O", "1b", 0.5, 0.5, 0.5]], "relaxed_in": "r²SCAN+rVV10", "starting_structure": "a calculated one, made by putting other elements into a structure from the Materials Project or the Crystallography Open Database and relaxing it with the learned potential PET-OMat"}, "values": {"mean_charges_e": {"La": 1.08, "Ga": -1.76, "O": -1.48}, "mean_basin_volumes_Å3": {"La": 25.3, "Ga": 36.5, "O": 11.7}}, "ground_state": {"method": "r²SCAN+rVV10", "program": "our DFT code", "energy_above_hull_meV_per_atom": 1, "magnetic_order": "none"}, "run_times": {"this_property": ["Our DFT code, r²SCAN+rVV10 single point with Bader charges (5 atoms, 686 k-points): 9 s on 4 vCPUs (AMD EPYC)."]}}